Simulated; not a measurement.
{"step": "SiBr2Cl* → SiBr2* + Cl*", "face": "NbSi₂(10-12)", "about": "Part of a network of reactions for the thermal atomic layer deposition of NbSi2 on itself. The slab was cut from the crystal at rev-vdW-DF2's lattice (a = 4.810, c = 6.607 Å), and is 7.6 Å thick, with its lowest 52% of atoms held and Si outermost. In rev-vdW-DF2 it had the lowest surface energy, by only 1 to 3%, of 24 endings of 6 low-index faces that aren't polar, each in its smallest cell, at chemical potentials midway between those of the film's equilibria with its two neighbouring solids. In rev-vdW-DF2's tests of this slab with Cl, CO and an adatom, a finer k-mesh than the energies' moved an energy of adsorption by up to 0.006 eV (0.5%), a wider cell (where the site was the same) by 0.01 eV (1.0%), and more held layers by 0.03 eV (2.5%), where the percentages are of those energies' mean size.", "method": "Plane-wave PAW DFT in our DFT code. rev-vdW-DF2 made the structures and vibrations, from starts that learned potentials proposed, and r²SCAN+rVV10, optB88-vdW and RPBE are single points on those structures. optB88-vdW is close kin to rev-vdW-DF2, so their agreement shows little, and RPBE has no dispersion, so it binds large fragments too weakly. A star marks what is adsorbed. Each fragment is alone in its cell on a clean face, where a film that grows is crowded and rough. Energies are electronic, with no zero-point energy unless they say so. The slab is Nb27Si60, with its lowest 45 atoms held, in a cell of 1.53 nm² by 25 Å, with a dipole correction. Its k-mesh is 2×2 shifted for structures and 3×3 shifted for energies, which are extrapolated from a Gaussian smearing of 0.2 eV. Each energy had a search for lower electronic states. rev-vdW-DF2's also tested for a magnet, and the other methods have spin only where it found one. Wavenumbers are with the slab held still, so by the reduced mass the stretch of a bond to one of its atoms is too low, by up to about half where that atom is much the lighter. Reactants and products are each at their lowest found, and apart, from runs that aren't among those timed here. Atoms count as bonded within 1.22 times the sum of their covalent radii plus 0.1 Å, and hollows of different stacking aren't told apart.", "search": "The learned potential PET-MAD began 18 scans and 40 guesses with the bonds half made, and refined the lowest, which it also tried at 24 other places. Another learned potential climbed from 32 copies of the lowest tops. DFT tried 3 of the lowest paths, and a lower one may exist. Moves between sites and conformers are taken to be faster than the step. One calculator jumped between all these structures, which is the likely cause of any warning on its trajectory's energy.", "known_errors": ["Against 15 barriers of small molecules on Ru, Rh, Ir and NiAl, derived from measurements (three are those of functionals that match molecular beams, one of them RPBE), the mean absolute error was 0.41 eV (46% of the mean size) in rev-vdW-DF2, 0.50 (55%) in r²SCAN+rVV10, 0.35 (39%) in optB88-vdW and 0.16 (18%) in RPBE. On average rev-vdW-DF2 put the 7 from the gas 0.56 eV (77%) too low, the 5 splittings on the surface 0.29 eV (31%) too low and the 3 recombinations 0.28 eV (22%) too high. In rev-vdW-DF2, 29 differences between them of over 0.2 eV (0.87 on average) were 58% off, and 86% had the right sign. So rev-vdW-DF2 missed our pass mark (0.2 eV and 25%, with differences under 50% off and 85% right in sign). RPBE met it. Trends between faces are barely tested. No measured case had a halogen, a precursor or a large ligand, or was on Mo or a silicide.", "A random 162 steps were searched again on PET-MAD alone, about three times as hard and from another seed. In rev-vdW-DF2 its top was over 0.1 eV lower (about 14% of a typical barrier) in 24, and that much higher in 11. Only 10 of the lower ones were converged saddles that lead to the products, and those were at most 0.5 eV lower.", "As a test of the program alone, VASP made r²SCAN+rVV10 single points on the same structures for 1099 steps of smaller fragments without spin. Its barriers differed from our DFT code's by a mean 0.004 eV (0.6% of their mean size), and by at most 0.03."], "outcome": "The top is a saddle that was converged on DFT's forces, with a negative curvature along its mode. DFT relaxations from its two sides gave the structures before and after it. Those could stop at 0.05 eV/Å, so either may be a shelf and no true minimum.", "top_above_the_reactants_eV": {"rev-vdW-DF2": 0.19, "r²SCAN+rVV10": 0.23, "optB88-vdW": 0.22, "RPBE": 0.27, "range": "0.08 eV, 35% of their mean size (0.04 eV without RPBE)"}, "reaction_energy_eV": {"rev-vdW-DF2": -0.32, "r²SCAN+rVV10": -0.43, "optB88-vdW": -0.26, "RPBE": -0.25, "range": "0.18 eV, 57% of their mean size (0.17 eV without RPBE)", "signs": "agree"}, "rates": {"about": "By transition-state theory, at kT/h over the highest in free energy of the top and the two sides, with no tunnelling, diffusion or count of equivalent paths. Where two fragments meet, a constant is per site, and is to be multiplied by both coverages. The adsorbate's atoms vibrate harmonically on a rigid slab, with imaginary modes and those under 50 cm⁻¹ raised to that, which understates the entropy of what is loosely bound.", "°C": [200, 300, 400], "forward": {"rev-vdW-DF2_zero_point_change_to_the_top_eV": -0.01, "rev-vdW-DF2_prefactor_over_the_top_at_300_°C_per_s": "1.7e+12", "log10_rate_constant_per_s": {"rev-vdW-DF2": [10.3, 10.7, 10.9], "r²SCAN+rVV10": [9.9, 10.3, 10.6], "optB88-vdW": [10.0, 10.4, 10.7], "RPBE": [9.5, 10.0, 10.3], "range": [0.8, 0.7, 0.6], "range_without_RPBE": [0.4, 0.4, 0.3]}}, "backward": {"rev-vdW-DF2_zero_point_change_to_the_top_eV": -0.01, "rev-vdW-DF2_prefactor_over_the_top_at_300_°C_per_s": "2.3e+12", "log10_rate_constant_per_s": {"rev-vdW-DF2": [7.0, 7.9, 8.6], "r²SCAN+rVV10": [5.5, 6.7, 7.5], "optB88-vdW": [7.4, 8.3, 8.9], "RPBE": [6.9, 7.9, 8.5], "range": [1.9, 1.6, 1.4], "range_without_RPBE": [1.9, 1.6, 1.4]}}}, "in_rev-vdW-DF2": {"apart": {"SiBr2Cl*": "Si to 1 Nb; Br to 1 Nb", "SiBr2*": "Si to 1 Nb and 1 Si; Br to 1 Nb", "Cl*": "Cl to 1 Nb and 1 Si"}, "along_the_path": {"before": {"eV_against_the_top_on_the_structures_mesh": 0.0, "parting_Cl1–Si2_Å": 2.3, "bonded": "Cl to 1 Nb; Si to 1 Nb"}, "top": {"eV_against_the_top_on_the_structures_mesh": 0.0, "parting_Cl1–Si2_Å": 2.4, "bonded": "Cl to 1 Nb and 1 Si; Si to 1 Nb"}, "after": {"eV_against_the_top_on_the_structures_mesh": -0.45, "parting_Cl1–Si2_Å": 4.09, "bonded": "Cl to 1 Nb and 1 Si; Si to 1 Nb and 1 Si"}}, "at_the_top": {"bonds_to_the_slab_Å": {"Cl1–Nb(s)": [2.67], "Cl1–Si(s)": [2.67], "Si2–Nb(s)": [2.58]}, "own_bonds_Å": {"Cl1–Si2": 2.4, "Si2–Br3": 2.29, "Si2–Br4": 2.3}, "bader_charge_e": -0.63, "bader_charges_e": {"Cl1": -0.63, "Si2": 1.21, "Br3": -0.61, "Br4": -0.6}, "work_function_eV": {"clean": 4.98, "with_it": 5.11}, "d_band_centre_of_the_bonded_atoms_when_clean_eV": 0.62, "largest_move_of_a_slab_atom_Å": 0.23, "wavenumbers_cm-1": "23i 22 35 70 80 105 126 143 158 229 356 385", "structure_Å": "Cl1 0.00 0.00 1.72; Si2 -0.40 2.35 1.42; Br3 -2.25 2.58 2.75; Br4 1.23 2.95 2.92; Nb(s) 1.14 -0.17 -0.68; Si(s) -1.21 -1.44 -0.17; Nb(s) -0.25 2.74 -1.13"}}, "run_times": ["a search for a fragment's poses with the learned potential PET-MAD (91 atoms): 465 s on 16 vCPUs (AMD EPYC).", "a search for a step's saddles with the learned potential PET-MAD (91 atoms): 1,478 s on 16 vCPUs (Intel Xeon).", "rev-vdW-DF2 search for a saddle and its ends in our DFT code, with the learned potential PET-MAD choosing the steps, 2 runs (91 atoms): 236 to 530 s each on 16 vCPUs (AMD EPYC).", "rev-vdW-DF2 relaxation of a slab in our DFT code (87 atoms): 33 s on 16 vCPUs (AMD EPYC).", "rev-vdW-DF2 single point on a slab in our DFT code, with a search for lower electronic states, 3 runs (87 to 91 atoms): 16 to 258 s each on 16 vCPUs (AMD EPYC, Intel Xeon).", "r²SCAN+rVV10 single point on a slab in our DFT code, with a search for lower electronic states, 2 runs (87 to 91 atoms): 89 to 211 s each on 16 vCPUs (AMD EPYC, Intel Xeon).", "optB88-vdW single point on a slab in our DFT code, with a search for lower electronic states, 2 runs (87 to 91 atoms): 38 to 48 s each on 16 vCPUs (AMD EPYC).", "RPBE single point on a slab in our DFT code, with a search for lower electronic states, 2 runs (87 to 91 atoms): 24 to 43 s each on 16 vCPUs (AMD EPYC, Intel Xeon).", "searches for saddles and their ends with a learned potential, and not DFT (91 atoms): 19 s on one shared H100.", "rev-vdW-DF2 force constants of an adsorbate by finite differences in our DFT code (91 atoms): 477 s on 16 vCPUs (Intel Xeon)."]}